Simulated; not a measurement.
{"formula": "CdAl2B28", "space_group": "P1", "property": "refractive index and optical absorption", "method": {"name": "r²SCAN by independent particles, moved to HSE06's gap, without excitons, local fields, phonons or spin–orbit coupling", "program": "dft", "known_error": "In our tests on 54 crystals with direct gaps over 1.2 eV, it missed the refractive index measured below the gap by 3% on average, while Abbe numbers were about a quarter too high, and absorption near the edge was often only half the measured."}, "notes": ["The onsets share the error of HSE06's gap. In our tests on 150 semiconductors to which it gave 1 to 4 eV, HSE06 missed the measured gap by 0.3 eV on average, and was up to about 1 eV too narrow in ionic ones.", "Coordinates of k are in the reciprocal axes of the conventional cell."], "values": {"refractive_index_at_long_wavelengths": 3.04, "electronic_permittivity": 9.26, "refractive_index_at_589_nm": 3.33, "refractive_index_at_589_nm_by_polarisation": {"at 36° from c": 3.26, "nearly perpendicular to the bc plane": 3.32, "at 23° from b": 3.42}, "birefringence_at_long_wavelengths": 0.085, "birefringence_at_589_nm": 0.159, "abbe_number": null, "onset_of_direct_absorption_at_1_per_μm_eV": 1.8, "onset_above_band_gap_eV": 0.48, "onset_of_direct_absorption_at_10_per_μm_eV": 2.95, "direct_absorption_at_589_nm_per_μm": 3.1, "efficiency_of_an_ideal_solar_cell_0.5_μm_thick_by_direct_absorption_percent": 20.8}, "structure": {"cell": {"a": 7.191, "b": 7.194, "c": 10.969, "alpha": 102.58, "beta": 101.27, "gamma": 111.39}, "sites": [["Cd", "1a", 0.0003, -0.0018, -0.0022], ["Cd", "1a", 0.1972, 0.4737, 0.2733], ["Al", "1a", 0.5546, 0.1791, 0.6173], ["Al", "1a", 0.5804, 0.4687, 0.8862], ["Al", "1a", 0.6136, 0.7639, 0.1507], ["Al", "1a", 0.9358, 0.5231, 0.5787], ["B", "1a", 0.1918, 0.0953, 0.2741], ["B", "1a", 0.1915, 0.2524, 0.4332], ["B", "1a", 0.1929, 0.5961, 0.774], ["B", "1a", 0.1945, 0.7539, 0.9315], ["B", "1a", 0.2122, 0.1089, 0.5481], ["B", "1a", 0.2147, 0.3574, 0.7979], ["B", "1a", 0.2169, 0.6091, 0.0483], ["B", "1a", 0.2214, 0.8632, 0.2993], ["B", "1a", 0.2301, 0.3684, 0.9654], ["B", "1a", 0.2349, 0.8722, 0.4669], ["B", "1a", 0.3511, 0.1117, 0.4235], ["B", "1a", 0.3476, 0.6083, 0.9269], ["B", "1a", 0.3614, 0.2745, 0.7083], ["B", "1a", 0.3624, 0.6746, 0.6779], ["B", "1a", 0.3653, 0.5193, 0.5247], ["B", "1a", 0.3635, 0.7767, 0.2095], ["B", "1a", 0.3671, 0.0175, 0.0238], ["B", "1a", 0.3682, 0.1774, 0.1827], ["B", "1a", 0.399, 0.2844, 0.0499], ["B", "1a", 0.4028, 0.7885, 0.5505], ["B", "1a", 0.5021, 0.0147, 0.1796], ["B", "1a", 0.5051, 0.5139, 0.6772], ["B", "1a", 0.5544, 0.1866, 0.9677], ["B", "1a", 0.5579, 0.4389, 0.2189], ["B", "1a", 0.5644, 0.6764, 0.3109], ["B", "1a", 0.5578, 0.9371, 0.7199], ["B", "1a", 0.5618, 0.6937, 0.4697], ["B", "1a", 0.5624, 0.1738, 0.8078], ["B", "1a", 0.6179, 0.7814, 0.9593], ["B", "1a", 0.6216, 0.5228, 0.5495], ["B", "1a", 0.6267, 0.2852, 0.4592], ["B", "1a", 0.6229, 0.7679, 0.7983], ["B", "1a", 0.624, 0.0206, 0.0496], ["B", "1a", 0.6271, 0.2687, 0.2996], ["B", "1a", 0.6783, 0.4419, 0.0918], ["B", "1a", 0.6843, 0.9468, 0.5901], ["B", "1a", 0.7817, 0.1711, 0.2187], ["B", "1a", 0.7858, 0.6779, 0.7182], ["B", "1a", 0.8204, 0.1876, 0.5568], ["B", "1a", 0.8168, 0.4393, 0.2443], ["B", "1a", 0.8156, 0.2797, 0.0852], ["B", "1a", 0.8192, 0.7855, 0.5884], ["B", "1a", 0.821, 0.6818, 0.0599], ["B", "1a", 0.8178, 0.9422, 0.7446], ["B", "1a", 0.8327, 0.8489, 0.3457], ["B", "1a", 0.8329, 0.3508, 0.8401], ["B", "1a", 0.9499, 0.0877, 0.3033], ["B", "1a", 0.9559, 0.5927, 0.8023], ["B", "1a", 0.9634, 0.0981, 0.4696], ["B", "1a", 0.9674, 0.3479, 0.7213], ["B", "1a", 0.9681, 0.5976, 0.969], ["B", "1a", 0.9702, 0.8499, 0.2232], ["B", "1a", 0.9895, 0.2055, 0.8357], ["B", "1a", 0.9921, 0.7063, 0.3371], ["B", "1a", 0.9891, 0.3634, 0.9924], ["B", "1a", 0.9948, 0.8595, 0.4946]], "relaxed_in": "r²SCAN", "starting_structure": "a guess, made by putting other elements into another crystal's structure, and relaxing or resizing it with learned potentials"}, "ground_state": {"method": "r²SCAN", "program": "dft", "energy_above_hull_meV_per_atom": 0, "magnetic_order": "none"}, "notes_on_the_results": {"notes": ["Every transition is moved up by 0.40 eV, which makes the least direct gap 1.45 eV, as in HSE06. The band gap in HSE06 is 1.32 eV, and without phonons nothing is absorbed between the two. The calculated cell is nearly 2 copies of a smaller one, whose bands it folds together, so the least direct gap here may be an indirect gap of that smaller cell.", "The transition across r²SCAN's least direct gap, at the zone-boundary point k = (0, 0.5, −0.5) in this cell's folded zone, is weak: its Kane energy 2|p|²/m is 0.09 eV, as a mean over polarisations. The first transition at that point whose mean Kane energy is 1 eV or more lies 2.94 eV higher.", "Direct absorption that is under 1 per μm, but can still matter in a thick piece, begins at the least direct gap of 1.45 eV.", "The polarisations' onsets lie close together: their spread, from where one reaches 1 per μm to where all do, is 0.07 eV.", "Up to 8 eV, the mean ε₂, smoothed by 0.1 eV, has a peak of 14 at 6.6 eV.", "Light of 589 nm lies above the direct gap, so the index there is the real part of a complex one, which we haven't tested and which can change fast with the wavelength. The mean index doesn't rise from 656 nm to 486, where it is 3.32 and 3.29, so it has no Abbe number.", "Sunlight (AM1.5G) offers 35.5 mA/cm² above the band gap of 1.32 eV, of which a film 500 nm thick on a mirror, with no reflection at its front, absorbs 22.4 by direct transitions. With only the radiative loss of a perfect absorber with that gap, a film's efficiency would be 20.8%.", "The remaining notes are on the crystal's structure and ground state.", "At its size, the gap in r²SCAN is typically 20 to 40% too narrow, by our tests, and can be under half the real one."]}, "run_times": {"this_property": ["HSE06 single point with band energies (62 atoms, 36 k-points, bands at 8 k-points): 39 s on 32 vCPUs (AMD EPYC).", "r²SCAN single point with independent-particle optics (62 atoms, 75 k-points, 242 bands, k·p interpolation between the k-points): 81 s on 16 vCPUs (AMD EPYC).", "r²SCAN single point with independent-particle optics (62 atoms, 75 k-points, 1 k-point for the optics, 72 empty bands): 1.9 min on 16 vCPUs (Intel Xeon).", "Together these used 73 vCPU-minutes."]}}